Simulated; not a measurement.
{"subject": "A step of wet etching: the Si–O bond of Si(C(CH₃)₃)(OH)₂–OSiH₃, attacked in water by F⁻, with 3 further water molecules", "context": "The cluster is a free molecule that stands for one site of a low-k film or a silane's monolayer, with no lattice to hold it. The etchant is met in ammonium fluoride and buffered HF. Clusters and etchants are crossed systematically, so this needn't be a workable etch, and one step's rate isn't a film's etch rate.", "cluster_smiles": "CC(C)(C)[Si:1](O)(O)[O:2][SiH3]", "etchant_smiles": "[F-:3]", "numbered_atoms": "1 is the centre, 2 leaves it, and 3 or an atom like it attacks. Protons on N, O, S and halogens are free to move, so the names are of the starting forms.", "total_charge": -1, "method": {"search": "A learned potential (OrbMol-v2), with a correction for the solvent that we fitted to DFT, searched at random for the complexes, intermediates and saddles, with protons passing directly or by way of the other molecules. It kept only paths on which the named etchant breaks the named bond, though a water may bind the centre too, and which leave the cluster's other bonds whole. So an attack by another of the molecules, on another bond or on a capping group may be faster. Most of that search ran on a quicker network that we taught to copy the potential, which then refined the lowest. All structures are closed shells, so no path by way of radicals, or of the solid's own electrons and holes, was searched.", "structures_and_vibrations": "B3LYP-D4 in PySCF, in a C-PCM continuum of water with SMD's radii (but at least 2 Å for metals), then converged the lowest candidates, followed each saddle downhill to both its ends by relaxations in short steps, and gave the vibrations, by differences of its forces. Its basis is def2-SVP on H to F, and def2-TZVP on heavier atoms without the main groups' f functions, with diffuse functions on N, chalcogens and halogens. Every structure, vibration and energy here is from DFT or beyond. ", "energies": "Final energies are single points by PySCF, in the def2-TZVPD basis with density fitting, in SMD's continuum of water at 25 °C, with SMD18's radii for Br and I and at least 2 Å for each metal. Elements past Kr have def2's scalar-relativistic core potentials, and there is no other relativity, no spin–orbit coupling and no counterpoise correction. The second continuum is C-PCM, with 1.2 times the van der Waals radii (1.32 Å for H, and at least 2.4 Å for metals) and no surface tensions. The values in a vacuum are on the same structures. There most ions with two or more negative charges don't bind their last electrons, which only the basis holds in. CCSD(T) is a composite estimate of its basis limit in a vacuum, with ωB97M-V's solvation energy added: Hartree–Fock in quadruple zeta, MP2's correlation extrapolated from triple and quadruple zeta (both by PySCF), and Psi4's DLPNO-CCSD(T) less its local MP2 in triple zeta, with its normal cut-offs, but for a tight one on pairs and looser ones on triples. The bases are jun-cc-pV(n+d)Z for H, B to F and Al to Cl, cc-pwCVnZ for the d block, and aug-cc-pwCVnZ less its highest diffuse shell for the heavier p block, with core potentials from Cu on. The d block's outer cores and the heavier p block's d shells are correlated, and other cores are frozen. On 14 small reactions of ours, the local approximation was 0.014 eV (0.6% of their mean size) from canonical CCSD(T) on average, and at most 0.04 eV (3%), and bound every complex a little too weakly.", "charges_and_bond_orders": "Charges, Wiberg's bond orders (both in intrinsic atomic orbitals) and frontier levels are ωB97M-V's in SMD. Atoms are numbered by their lines in that point's own structure, and angles are in degrees.", "free_energies": "A free energy adds to each method's energy the zero-point and thermal terms of a rigid rotor and harmonic oscillator, with Grimme's free-rotor entropy for soft modes, at 1 mol/L. Each state is the lowest arrangement that was found for it, with no symmetry number or entropy of conformers, so values are for one bond. Changes of conformer and of hydrogen bonds, the moves of protons away from an intermediate's centre or within the reactants' and products' complexes, and a metal's uptake of water are all taken to be fast.", "barriers_and_rates": "The barrier is the largest rise in free energy along the path, from the separate reactants, their complex, or any intermediate that is reached before that rise's top. B3LYP-D4, with estimated thermal terms, judges which minima off the path are so reached. But where such a minimum seemed deep enough to raise the barrier, and its way in lay within about 30 kJ/mol of that top, ωB97M-V at 25 °C settles it for all methods. Every method's barrier is along the path that is lowest by ωB97M-V, which needn't be its own lowest. Rates are Eyring's, with no tunnelling or recrossing. The continuum is that of pure water at 25 °C at every temperature, which is a rough stand-in for a hot or concentrated bath, and its own entropy is counted in the energy. Bringing molecules together costs a gas's entropy here, so a barrier from the separate reactants probably grows too fast with temperature, by roughly 15 kJ/mol in 100 K, and these rates give no reliable activation energy."}, "known_errors": "These calculations missed their check against measurements, in every method. On 31 measured rates of molecules in water, ωB97M-V's barriers are 13 kJ/mol (17%) off on average, which is over a hundredfold in rate. It orders 49 of 53 clearly different pairs of molecules' rates rightly, but its differences are about as far off as the measured ones are large. Against 19 etch rates of Si, Ge and their compounds, each taken as one site's barrier, it's 27 kJ/mol (30%) off, and orders only 16 of 21 clear pairs rightly, so it doesn't predict selectivities. Its 22 activation energies are 30 kJ/mol (51%) too low on average. No molecule tested an oxidation, fluoride's attack on Si, or any bond of Si or Ge but Si–O, and nothing tested HfO₂, ZrO₂, a low-k film or any III–V compound but AlN. For Si–O bonds, ωB97M-V's barriers are 13 kJ/mol (19%) too high on average for four methylsiloxanes with H₃O⁺ and OH⁻, but 30 (30%) too low against six etch rates of silica. In our own tests, three new searches in place of the one, with an earlier and less thorough way of following them up, moved 102 barriers by 4 kJ/mol (6%) on average, 13 of them by over 10, and by at most 26. Converging and vibrating the structures again in a triple-zeta basis on every atom moved 21 smaller cases' barriers by 1.2 kJ/mol (1.4%) on average, and by at most 4. The forces leave out the grid's response. Adding it, on a finer grid, moved 34 structures' free energies by 0.3 kJ/mol on average (0.4% of a typical barrier), and by at most 3.", "separate_reactants": {"about": "The zero of every level is the cluster alone at 1 mol/L, and the etchant together with its waters at 1 mol/L, each in the continuum.", "cluster": {"centre": "Si5", "centre's_charge": 1.82, "centre's_neighbours": [{"atoms": "Si5–O8", "group": "O(Si), which leaves", "length_ang": 1.633, "bond_order": 0.73, "charge": -1.01, "hydrogen_bonds_accepted": 0}, {"atoms": "Si5–C2", "group": "C(C)(C)(C)", "length_ang": 1.872, "bond_order": 0.73, "charge": -0.37, "angle_from_the_leaving_atom": 112}, {"atoms": "Si5–O6", "group": "OH", "length_ang": 1.651, "bond_order": 0.75, "charge": -0.91, "hydrogen_bonds_accepted": 0, "angle_from_the_leaving_atom": 103}, {"atoms": "Si5–O7", "group": "OH", "length_ang": 1.649, "bond_order": 0.76, "charge": -0.91, "hydrogen_bonds_accepted": 0, "angle_from_the_leaving_atom": 111}], "highest_filled_eV": -9.953, "lowest_empty_eV": 0.786}, "etchant_with_its_waters": {"molecules": "F⁻ + 3 H₂O", "highest_filled_eV": -11.043, "imaginary_modes_counted_as_real_per_cm": ["44i"]}}, "mechanism": "associative: the centre takes a new group, and the bond breaks afterwards", "lowest_path_found": [{"point": "the reactants' complex", "molecules": "Si₂C₄H₁₄O₃ + F⁻ + 3 H₂O", "free_energy_at_25_C_kJ_per_mol": {"ωB97M-V": 20.1, "PBE0-D3(BJ)": 16.5, "r²SCAN-D4": 11.0, "LC-ωPBE-D3(BJ)": 24.9, "ωB97M-V in C-PCM": 14.6}, "energy_without_thermal_terms_by_ωB97M-V_kJ_per_mol": -56.7, "centre": "Si5", "centre's_charge": 1.8, "centre's_neighbours": [{"atoms": "Si5–O8", "group": "O(Si), which leaves", "length_ang": 1.643, "bond_order": 0.71, "charge": -1.01, "hydrogen_bonds_accepted": 0}, {"atoms": "Si5–C2", "group": "C(C)(C)(C)", "length_ang": 1.876, "bond_order": 0.73, "charge": -0.36, "angle_from_the_leaving_atom": 108}, {"atoms": "Si5–O6", "group": "OH", "length_ang": 1.652, "bond_order": 0.74, "charge": -0.91, "hydrogen_bonds_accepted": 1, "angle_from_the_leaving_atom": 105}, {"atoms": "Si5–O7", "group": "OH", "length_ang": 1.635, "bond_order": 0.8, "charge": -0.95, "hydrogen_bonds_accepted": 0, "angle_from_the_leaving_atom": 111}]}, {"point": "saddle 1", "what": "Between the two ends of its descents, Si5–F10 forms.", "unstable_mode_per_cm": "158i", "that_mode_mostly_changes": ["Si5–F10"], "free_energy_at_25_C_kJ_per_mol": {"ωB97M-V": 66.7, "PBE0-D3(BJ)": 74.7, "r²SCAN-D4": 63.6, "LC-ωPBE-D3(BJ)": 78.5, "ωB97M-V in C-PCM": 62.9}, "energy_without_thermal_terms_by_ωB97M-V_kJ_per_mol": -16.3, "centre": "Si5", "centre's_charge": 1.76, "centre's_neighbours": [{"atoms": "Si5–O8", "group": "O(Si), which leaves", "length_ang": 1.679, "bond_order": 0.65, "charge": -1.02, "hydrogen_bonds_accepted": 0}, {"atoms": "Si5–C2", "group": "C(C)(C)(C)", "length_ang": 1.901, "bond_order": 0.74, "charge": -0.35, "angle_from_the_leaving_atom": 106}, {"atoms": "Si5–O6", "group": "OH", "length_ang": 1.675, "bond_order": 0.71, "charge": -0.87, "hydrogen_bonds_accepted": 1, "angle_from_the_leaving_atom": 95}, {"atoms": "Si5–O7", "group": "OH", "length_ang": 1.676, "bond_order": 0.71, "charge": -0.88, "hydrogen_bonds_accepted": 1, "angle_from_the_leaving_atom": 97}, {"atoms": "Si5–F10", "group": "F", "length_ang": 2.269, "bond_order": 0.2, "charge": -0.72, "hydrogen_bonds_accepted": 1, "angle_from_the_leaving_atom": 167}]}, {"point": "intermediate 1", "what": "an adduct", "molecules": "Si₂C₄H₁₄O₃F⁻ + 3 H₂O", "free_energy_at_25_C_kJ_per_mol": {"ωB97M-V": 48.9, "PBE0-D3(BJ)": 58.8, "r²SCAN-D4": 47.8, "LC-ωPBE-D3(BJ)": 59.9, "ωB97M-V in C-PCM": 44.9}, "energy_without_thermal_terms_by_ωB97M-V_kJ_per_mol": -31.0, "centre": "Si5", "centre's_charge": 1.77, "centre's_neighbours": [{"atoms": "Si5–O8", "group": "O(Si), which leaves", "length_ang": 1.767, "bond_order": 0.53, "charge": -1.01, "hydrogen_bonds_accepted": 1}, {"atoms": "Si5–C2", "group": "C(C)(C)(C)", "length_ang": 1.921, "bond_order": 0.7, "charge": -0.35, "angle_from_the_leaving_atom": 99}, {"atoms": "Si5–O6", "group": "OH", "length_ang": 1.706, "bond_order": 0.67, "charge": -0.87, "hydrogen_bonds_accepted": 1, "angle_from_the_leaving_atom": 87}, {"atoms": "Si5–O7", "group": "OH", "length_ang": 1.708, "bond_order": 0.67, "charge": -0.88, "hydrogen_bonds_accepted": 1, "angle_from_the_leaving_atom": 89}, {"atoms": "Si5–F10", "group": "F", "length_ang": 1.785, "bond_order": 0.45, "charge": -0.67, "hydrogen_bonds_accepted": 0, "angle_from_the_leaving_atom": 170}]}, {"point": "saddle 2", "what": "Between the two ends of its descents, Si5–O8 breaks.", "unstable_mode_per_cm": "168i", "that_mode_mostly_changes": ["Si5–O8"], "free_energy_at_25_C_kJ_per_mol": {"ωB97M-V": 83.3, "PBE0-D3(BJ)": 90.1, "r²SCAN-D4": 77.3, "LC-ωPBE-D3(BJ)": 96.8, "ωB97M-V in C-PCM": 80.5}, "energy_without_thermal_terms_by_ωB97M-V_kJ_per_mol": -1.0, "centre": "Si5", "centre's_charge": 1.79, "centre's_neighbours": [{"atoms": "Si5–O8", "group": "O(Si), which leaves", "length_ang": 2.272, "bond_order": 0.25, "charge": -1.03, "hydrogen_bonds_accepted": 2}, {"atoms": "Si5–C2", "group": "C(C)(C)(C)", "length_ang": 1.906, "bond_order": 0.73, "charge": -0.35, "angle_from_the_leaving_atom": 91}, {"atoms": "Si5–O6", "group": "OH", "length_ang": 1.664, "bond_order": 0.73, "charge": -0.88, "hydrogen_bonds_accepted": 1, "angle_from_the_leaving_atom": 84}, {"atoms": "Si5–O7", "group": "OH", "length_ang": 1.666, "bond_order": 0.74, "charge": -0.9, "hydrogen_bonds_accepted": 0, "angle_from_the_leaving_atom": 81}, {"atoms": "Si5–F10", "group": "F", "length_ang": 1.676, "bond_order": 0.53, "charge": -0.63, "hydrogen_bonds_accepted": 0, "angle_from_the_leaving_atom": 168}]}, {"point": "the products' complex", "molecules": "SiC₄H₁₁O₂F + SiH₃O⁻ + 3 H₂O", "free_energy_at_25_C_kJ_per_mol": {"ωB97M-V": 37.1, "PBE0-D3(BJ)": 29.9, "r²SCAN-D4": 21.0, "LC-ωPBE-D3(BJ)": 45.2, "ωB97M-V in C-PCM": 29.5}, "energy_without_thermal_terms_by_ωB97M-V_kJ_per_mol": -34.2, "centre": "Si5", "centre's_charge": 1.86, "centre's_neighbours": [{"atoms": "Si5–O8", "group": "O(Si), which leaves", "length_ang": 3.614, "bond_order": 0, "charge": -1.02, "hydrogen_bonds_accepted": 3}, {"atoms": "Si5–C2", "group": "C(C)(C)(C)", "length_ang": 1.874, "bond_order": 0.73, "charge": -0.38}, {"atoms": "Si5–O6", "group": "OH", "length_ang": 1.627, "bond_order": 0.8, "charge": -0.93, "hydrogen_bonds_accepted": 1}, {"atoms": "Si5–O7", "group": "OH", "length_ang": 1.632, "bond_order": 0.8, "charge": -0.94, "hydrogen_bonds_accepted": 0}, {"atoms": "Si5–F10", "group": "F", "length_ang": 1.631, "bond_order": 0.6, "charge": -0.59, "hydrogen_bonds_accepted": 0}]}], "barrier": {"at_25_C_kJ_per_mol": {"ωB97M-V": 83.3, "PBE0-D3(BJ)": 90.1, "r²SCAN-D4": 77.3, "LC-ωPBE-D3(BJ)": 96.8, "ωB97M-V in C-PCM": 80.5}, "range_over_the_methods_kJ_per_mol": 19.5, "that_range_as_percent_of_ωB97M-V's_barrier": 23, "by_ωB97M-V_it_runs": "from the separate reactants to saddle 2", "its_parts_by_ωB97M-V_kJ_per_mol": {"energy_in_a_vacuum": -79.8, "the_continuum": 78.8, "zero_point_energy": 18.5, "thermal_enthalpy": -6.9, "minus_T_times_entropy": 72.8}, "the_same_rise_by_the_structures'_B3LYP-D4_kJ_per_mol": 102.5}, "rates": [{"celsius": 25, "barrier_by_ωB97M-V_kJ_per_mol": 83.3, "log10_of_the_rate_per_second_with_1_mol_per_L_of_etchant": {"ωB97M-V": -1.8, "PBE0-D3(BJ)": -3.0, "r²SCAN-D4": -0.8, "LC-ωPBE-D3(BJ)": -4.2, "ωB97M-V in C-PCM": -1.3}, "log10_of_the_dilute_rate_constant_from_the_separate_reactants_by_ωB97M-V_L_per_mol_s": -1.8}, {"celsius": 80, "barrier_by_ωB97M-V_kJ_per_mol": 95.9, "log10_of_the_rate_per_second_with_1_mol_per_L_of_etchant": {"ωB97M-V": -1.3, "PBE0-D3(BJ)": -2.3, "r²SCAN-D4": -0.4, "LC-ωPBE-D3(BJ)": -3.3, "ωB97M-V in C-PCM": -0.9}}], "net_reaction": {"about": "That bond's reaction with the neutral reagent, between separate molecules in the continuum with no explicit water, each at 1 mol/L but for water, which is pure. Against eight measured equilibria, ωB97M-V's net reactions are 28 kJ/mol (109%) too favourable for the four in which HF replaces a borate's OH, and 6 (47%) off on average for the rest. Against the NBS tables (Wagman et al., J. Phys. Chem. Ref. Data 11, Suppl. 2, 1982), ωB97M-V in SMD hydrates a lone HF 14 kJ/mol (43%) too weakly, and a water 4 kJ/mol (16%) too strongly, which by itself makes the side with HF too high.", "smiles": "CC(C)(C)[Si](O)(O)O[SiH3] + F >> CC(C)(C)[Si](O)(O)F + O[SiH3]", "free_energy_at_25_C_kJ_per_mol": {"ωB97M-V": -33.7, "PBE0-D3(BJ)": -32.2, "r²SCAN-D4": -37.5, "LC-ωPBE-D3(BJ)": -30.1, "CCSD(T)": -32.5, "ωB97M-V in C-PCM": -29.9}, "energy_without_thermal_terms_by_ωB97M-V_kJ_per_mol": -25.7}, "starts_in_the_search": 9367, "series": ["Si(OH)₂R–OSiH₃, in which what changes is the group R on the centre", "Si(C(CH₃)₃)(OH)₂–OSiH₃ with each etchant"], "structures_ang": {"the separate cluster": ["C -1.239 -0.983 0.776", "C 0.163 -0.342 0.846", "C 0.080 0.992 1.616", "C 1.131 -1.299 1.576", "Si 0.799 -0.011 -0.883", "O 2.287 0.704 -0.912", "O 0.829 -1.455 -1.679", "O -0.128 1.066 -1.688", "Si -1.577 1.550 -2.287", "H -1.968 -0.327 0.274", "H -1.616 -1.169 1.797", "H -1.225 -1.946 0.243", "H 1.065 1.478 1.702", "H -0.608 1.703 1.130", "H -0.294 0.812 2.639", "H 2.148 -0.879 1.646", "H 0.775 -1.478 2.606", "H 1.200 -2.275 1.072", "H 3.021 0.239 -0.483", "H 1.187 -1.486 -2.579", "H -2.329 0.385 -2.813", "H -1.330 2.518 -3.381", "H -2.370 2.203 -1.218"], "the reactants' complex": ["C 0.934 1.825 2.133", "C -0.366 1.605 1.332", "C -1.507 1.234 2.302", "C -0.734 2.901 0.581", "Si -0.108 0.214 0.101", "O 0.266 -1.212 0.844", "O 1.055 0.624 -0.972", "O -1.535 -0.064 -0.666", "Si -2.348 -0.319 -2.064", "F 2.621 -1.192 -1.822", "O -0.628 -3.448 -0.656", "O 2.820 -2.006 0.618", "O 0.876 -2.769 -2.913", "H 0.793 2.637 2.869", "H 1.775 2.109 1.480", "H 1.228 0.921 2.690", "H -1.657 2.045 3.037", "H -1.283 0.313 2.864", "H -2.461 1.084 1.771", "H -1.661 2.784 -0.004", "H 0.065 3.216 -0.109", "H -0.896 3.724 1.300", "H 1.223 -1.485 0.878", "H 1.670 -0.082 -1.344", "H -1.416 -0.687 -3.159", "H -3.327 -1.414 -1.864", "H -3.075 0.917 -2.445", "H -0.397 -2.700 -0.067", "H -0.122 -3.252 -1.478", "H 2.852 -1.718 -0.340", "H 3.471 -1.454 1.076", "H 1.562 -2.156 -2.522", "H 0.309 -2.196 -3.450"], "saddle 1": ["C -1.082 2.609 0.698", "C -0.729 1.236 1.304", "C -2.007 0.648 1.940", "C 0.320 1.415 2.419", "Si -0.067 0.070 -0.043", "O -0.290 0.542 -1.634", "O 1.286 -0.838 0.352", "O -1.152 -1.210 -0.106", "Si -1.259 -2.773 0.344", "F 1.617 1.555 -0.365", "O 3.285 0.562 -2.157", "O -0.010 -1.493 -3.461", "O 2.266 -2.161 -1.969", "H -0.204 3.090 0.245", "H -1.861 2.523 -0.077", "H -1.472 3.278 1.486", "H -2.812 0.512 1.202", "H -1.821 -0.326 2.418", "H -2.380 1.335 2.720", "H 0.565 0.456 2.903", "H -0.076 2.088 3.202", "H 1.253 1.850 2.034", "H 0.326 1.266 -1.838", "H 2.056 -0.253 0.436", "H -0.421 -3.645 -0.519", "H -0.837 -2.968 1.755", "H -2.675 -3.200 0.210", "H 2.675 0.966 -1.486", "H 3.019 -0.379 -2.179", "H -0.189 -0.747 -2.839", "H -0.748 -2.108 -3.331", "H 1.489 -2.042 -2.562", "H 1.935 -1.856 -1.099"], "intermediate 1": ["C -0.544 2.703 0.739", "C -0.236 1.285 1.268", "C -1.570 0.651 1.700", "C 0.665 1.394 2.516", "Si 0.699 0.302 -0.092", "O 0.391 0.692 -1.723", "O 1.896 -0.830 0.362", "O -0.434 -1.041 -0.280", "Si -0.556 -2.520 0.393", "F 2.005 1.518 -0.141", "O -2.601 -0.506 -1.865", "O 0.518 -1.358 -3.499", "O 2.645 -2.353 -1.918", "H 0.368 3.244 0.448", "H -1.212 2.672 -0.137", "H -1.054 3.298 1.520", "H -2.273 0.549 0.861", "H -1.432 -0.346 2.147", "H -2.054 1.285 2.466", "H 0.886 0.402 2.944", "H 0.160 1.986 3.302", "H 1.623 1.885 2.292", "H 0.931 1.438 -2.021", "H 2.736 -0.399 0.577", "H 0.282 -3.532 -0.303", "H -0.187 -2.536 1.833", "H -1.973 -2.958 0.282", "H -2.329 0.181 -2.491", "H -1.803 -0.648 -1.299", "H 0.408 -0.601 -2.868", "H -0.290 -1.882 -3.393", "H 1.922 -2.098 -2.531", "H 2.415 -1.882 -1.089"], "saddle 2": ["C 1.666 1.469 0.109", "C 0.996 0.741 1.291", "C 1.900 -0.406 1.785", "C 0.859 1.765 2.440", "Si -0.726 0.063 0.831", "O -1.623 0.971 -0.236", "O -1.127 -1.526 1.132", "O 0.096 -0.891 -1.060", "Si 1.255 -1.947 -1.469", "F -1.622 0.574 2.152", "O -4.110 -0.053 -0.834", "O -0.463 1.026 -2.772", "O -2.305 -1.860 -2.146", "H 1.040 2.297 -0.262", "H 2.625 1.904 0.441", "H 1.873 0.800 -0.733", "H 2.888 -0.008 2.075", "H 2.071 -1.173 1.016", "H 1.472 -0.911 2.665", "H 0.211 2.612 2.162", "H 1.855 2.175 2.683", "H 0.450 1.312 3.356", "H -1.279 1.078 -1.149", "H -0.825 -2.126 0.437", "H 1.325 -3.100 -0.520", "H 2.620 -1.347 -1.517", "H 0.994 -2.519 -2.823", "H -4.496 -0.427 -0.027", "H -3.279 0.387 -0.535", "H -0.115 0.257 -2.235", "H 0.249 1.683 -2.763", "H -3.006 -1.319 -1.729", "H -1.469 -1.503 -1.765"], "the products' complex": ["C -0.316 -1.442 1.924", "C -1.672 -0.980 1.348", "C -2.581 -0.495 2.496", "C -2.346 -2.162 0.620", "Si -1.360 0.418 0.140", "O -0.406 0.016 -1.115", "O -0.838 1.757 0.912", "O 2.087 0.410 -0.945", "Si 3.120 -0.595 -0.213", "F -2.790 0.794 -0.548", "O -0.381 1.617 -3.451", "O 1.470 2.772 0.041", "O 2.432 1.593 -3.286", "H 0.213 -0.624 2.440", "H -0.476 -2.252 2.658", "H 0.349 -1.834 1.138", "H -2.762 -1.322 3.206", "H -2.122 0.334 3.059", "H -3.562 -0.154 2.128", "H -2.503 -2.997 1.325", "H -3.331 -1.883 0.211", "H -1.727 -2.538 -0.210", "H 0.622 0.130 -1.031", "H -0.013 2.215 0.582", "H 2.693 -2.023 -0.319", "H 3.266 -0.303 1.246", "H 4.492 -0.514 -0.802", "H 0.600 1.666 -3.503", "H -0.526 1.053 -2.663", "H 1.378 3.374 -0.713", "H 1.789 1.903 -0.352", "H 2.374 1.100 -2.414", "H 2.827 0.964 -3.908"]}, "run_times": ["search by a learned potential (OrbMol-v2) plus a model of solvation (33 atoms): 1,763 s on 32 vCPUs (AMD EPYC).", "convergence of saddles, with the descents to their ends, by B3LYP-D4 in C-PCM water, in PySCF, 2 runs (33 atoms): 712 to 748 s each on 16 vCPUs (AMD EPYC, Intel Xeon).", "relaxation of the lowest candidates by B3LYP-D4 in C-PCM water, in PySCF, 4 runs (33 atoms): 58 to 577 s each on 16 vCPUs (AMD EPYC, Intel Xeon).", "vibrations by B3LYP-D4 in C-PCM water, in PySCF, 5 runs (33 atoms): 619 to 1,418 s each on 32 vCPUs (AMD EPYC, Intel Xeon).", "search by a learned potential (OrbMol-v2) plus a model of solvation, 3 runs (10 to 23 atoms): 170 to 444 s each on 16 vCPUs (AMD EPYC, Intel Xeon).", "relaxation of the lowest candidates by B3LYP-D4 in C-PCM water, in PySCF (23 atoms): 239 s on 8 vCPUs (AMD EPYC).", "vibrations by B3LYP-D4 in C-PCM water, in PySCF, 2 runs (19 to 23 atoms): 130 to 522 s each on 16 vCPUs (AMD EPYC).", "relaxation of the lowest candidates by B3LYP-D4 in C-PCM water, in PySCF, 4 runs (2 to 19 atoms): 12 to 179 s each on 4 vCPUs (AMD EPYC, Intel Xeon).", "vibrations by B3LYP-D4 in C-PCM water, in PySCF, 3 runs (2 to 10 atoms): 7 to 75 s each on 4 vCPUs (AMD EPYC, Intel Xeon).", "search by a learned potential (OrbMol-v2) plus a model of solvation, 2 runs (2 to 6 atoms): 11 to 18 s each on 4 vCPUs (AMD EPYC).", "def2-TZVPD single points in PySCF, in four functionals in SMD water, and in ωB97M-V also in C-PCM and a vacuum, 5 runs (33 atoms): 637 to 981 s each on 8 vCPUs (AMD EPYC, Intel Xeon).", "def2-TZVPD single points in PySCF, in four functionals in SMD water, and in ωB97M-V also in C-PCM and a vacuum, 5 runs (2 to 23 atoms): 11 to 569 s each on 4 vCPUs (AMD EPYC, Intel Xeon)."]}